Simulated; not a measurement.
{"reaction": "[MoF₅(H₂O)] + e⁻ ⇌ [MoF₅(H₂O)]⁻", "what": "Reduction of Mo(V) with 5 × fluoride, at a net charge of 0, to Mo(IV), with no proton", "ligand": {"name": "fluoride", "as_a_neutral_molecule": "HF", "SMILES_without_its_movable_protons,_and_with_its_donors_numbered": "[F-:1]"}, "about": "An equilibrium in water at 25 °C and infinite dilution, of the sort that decides what wet etches, cleans and polishes dissolve and keep in solution. A complex here has one central atom, and is given in its lowest form found, with whatever number of bound waters that has. Ions and ligands are crossed to fill series, so many of these species would really precipitate, polymerise or react further, or form too slowly to be seen, and none of that is considered.", "series": ["Reduction of M(V) with 5 × fluoride, at a net charge of 0, to M(IV), with no proton", "Reduction of Mo(V) with 5 × L, at a net charge of 0, to Mo(IV), with no proton", "Reduction of Mo(V) with n × fluoride, at a net charge of 0, to Mo(IV), with no proton", "Reduction of Mo(V) with 5 × fluoride, at a net charge of q, to Mo(IV), with no proton"], "method": {"solvent": "There are two models of the water, both inside a continuum. The fuller one gives each solute 12 explicit outer waters, beyond any that are bound to its centre. The other has no outer waters. The continuum has no hydrogen bonds, and hydrates small or highly charged ions too weakly, so without outer waters a reaction that neutralises charge is often too favourable by many powers of ten.", "structures": "The learned potential OrbMol-v2, with a cheap continuum and corrections from DFT, searched the number of bound waters, the donors, the protons' places, the shape and the conformation. The lowest forms were then relaxed in B3LYP-D4 by PySCF, in C-PCM water with SMD's radii, with def2-SVP on H to F, def2-TZVP on heavier atoms (less the main groups' f functions), and diffuse functions on N, chalcogens and halogens. They were ranked by their free energy in ωB97M-V, the main method, less 8 kJ/mol for each bound water, which is our estimate of its gain from outer waters. The lowest was given outer waters, as were any close second and any likely form with one or two more bound waters, which may last only among outer ones. The lowest of those was then taken, by that method and the potential's vibrations, or by DFT's own where those were in doubt. It's used in every method. The model with no outer waters uses the form from which that cluster was begun, which needn't be its own lowest. Except under its clusters, a species is described below as it is with no outer waters.", "outer_waters": "The learned potential searched about 250 arrangements of the outer waters on that form, and B3LYP-D4 relaxed the whole of the likeliest cluster in which the solute keeps its protons and ligands. Its vibrations are from one-sided differences of DFT's forces, less the potential's estimate of their anharmonic error. A solute X has the chemical potential of X(H₂O)₁₂, less that of (H₂O)₁₂ at a twelfth of the liquid's concentration. One minimum so stands for the liquid's many arrangements. Bound waters may come off as it relaxes, which leaves more than 12 outer ones, and those further ones are subtracted at water's own chemical potential. The solute's conformation isn't searched again among the waters, so it may keep an inner hydrogen bond that they would really open. A free ligand, or an ion with only water's ligands, usually has the mean of two or three independent searches. Any CCSD(T) value with outer waters is ωB97M-V's, plus what CCSD(T) changes in the reaction without them, in which each proton is for this counted as H₃O⁺ less H₂O. There is none if a species has another form among the waters.", "free_energies": "All methods share the terms for nuclear motion: a rigid rotor with B3LYP-D4's unscaled harmonic vibrations, from differences of its forces, with Grimme's free-rotor entropy for modes under about 100 cm⁻¹. Small imaginary wavenumbers, which waters' nearly free turns often give, count as real. The terms include the spin's multiplicity and the symmetry number, which for a complex and its clusters is that of its donors on the nearest ideal polyhedron, halved if it's chiral and its ligand isn't. A linear complex has the whole molecule's, if that is larger. Other forms, conformers and orbital degeneracy aren't counted. Solutes are at 1 mol/L, and water is the pure liquid.", "stand_ins": "So it searched again, with a closed-shell element standing in for the centre, for the outer waters of [MoF₅(H₂O)], and for the forms and outer waters of [MoF₅(H₂O)]⁻. DFT relaxed both results with the real element, and the second was taken if it was clearly lower or a new form.", "energies": "Final energies are single points by PySCF, in the def2-TZVPD basis with density fitting, in SMD's continuum of water at 25 °C, with SMD18's radii for Br and I and at least 2 Å for each metal. Elements past Kr have def2's scalar-relativistic core potentials, and there is no other relativity, no spin–orbit coupling and no counterpoise correction. The second continuum is C-PCM, with 1.2 times the van der Waals radii (1.32 Å for H, and at least 2.4 Å for metals) and no surface tensions. The values in a vacuum are on the same structures. There most ions with two or more negative charges don't bind their last electrons, which only the basis holds in. Open shells are unrestricted. Several fillings of the centre's open shell were tried where its levels lie close.", "water": "With outer waters, a water molecule's chemical potential is the step from (H₂O)₁₂ to (H₂O)₁₃, by the means of about 16 searches of each. Without them, it's that of one molecule in the continuum, at 55.34 mol/L.", "protons": "With outer waters, the proton's chemical potential is calculated, as the step from (H₂O)₁₂ to H⁺(H₂O)₁₂. Without them it isn't calculated: its hydration free energy is −1112.5 kJ/mol, which Tissandier and colleagues derived from measurements (as given by Kelly, Cramer and Truhlar, J. Phys. Chem. B 111, 408).", "electrons": "The electron is at the standard hydrogen electrode, with H₂ gas at 1 bar calculated in the same method.", "properties": "Charges, spins and Wiberg's bond orders are of ωB97M-V's orbitals in SMD, in intrinsic atomic orbitals that are built on the free atoms' Hartree–Fock orbitals. The frontier levels are that calculation's too, where the lowest empty one is often a diffuse state, and the dipole is about the centre of mass.", "tests": "Of 464 species that were searched again with twice the starts, 13 came out over 14 kJ/mol lower with outer waters, which is 2.5 powers of ten in a constant, and 13 as much higher. The largest fall was 25 kJ/mol. Of 925 searches of outer waters on ions that had several, 1 ended over 25 kJ/mol above their middle one, or the lower of two. Such a stray is left out, but wouldn't be noticed in a complex with a ligand, which nearly always has only one. In 189 reactions with no outer waters, ωB97M-V/def2-QZVPPD was 2.9 kJ/mol from the main method on average (4.2% of their free energies' mean size). In 189 reactions with no outer waters, ωB97M-V by Psi4 was 0.9 kJ/mol from the main method on average (1.3% of their free energies' mean size).", "runs": "The runs below include those on rival forms, whose warnings needn't apply to the forms that are used."}, "results": [{"model": "with 12 outer waters", "equation": "[MoF₅(H₂O)] + e⁻ ⇌ [MoF₅(H₂O)]⁻", "known_error": "Against 76 potentials that were measured, or follow from measured constants, ωB97M-V's values with 12 outer waters were 0.20 V off on average (34% of their mean size), with a mean error of +0.12. The other methods' average misses were: PBE0-D3(BJ) 0.19, r²SCAN-D4 0.31, CCSD(T) 0.08 (on 12). Between like-charged cases that differ only in the ion or the ligand, the 104 changes were off by 35% of their measured mean size, and 96% of the 83 of 0.2 V or more had the right sign. Within one oxidation state, the 46 changes were off by 14% of their measured mean size, and 100% of the 35 of 0.2 V or more had the right sign. The check of ωB97M-V, whose marks were 0.3 V, 50% and 85%, was passed. For the 5 with this case's charges, the mean error was +0.05, with a standard deviation of 0.33. Too few have this ion or this ligand to give an error for those.", "scatter": "Independent searches of one solute's outer waters scatter by about 6 kJ/mol, which here is a standard deviation of about 0.08 in the value.", "standard potential against the hydrogen electrode, in V": {"ωB97M-V": 1.12, "PBE0-D3(BJ)": 0.97, "r²SCAN-D4": 0.53}, "agreement": "The 3 methods agree in sign, and span 0.59, or 53% of ωB97M-V's value. They share the structures and the model of the water, whose errors aren't in that spread."}, {"model": "with no outer waters", "equation": "[MoF₅(H₂O)] + e⁻ ⇌ [MoF₅(H₂O)]⁻", "known_error": "Against 76 potentials that were measured, or follow from measured constants, ωB97M-V's values with no outer waters were 0.47 V off on average (83% of their mean size), with a mean error of +0.43. The other methods' average misses were: PBE0-D3(BJ) 0.36, r²SCAN-D4 0.27, LC-ωPBE-D3(BJ) 0.44, CCSD(T) 0.29 (on 12). Between like-charged cases that differ only in the ion or the ligand, the 104 changes were off by 29% of their measured mean size, and 99% of the 83 of 0.2 V or more had the right sign. Within one oxidation state, the 46 changes were off by 18% of their measured mean size, and 100% of the 35 of 0.2 V or more had the right sign. The check of ωB97M-V, whose marks were 0.3 V, 50% and 85%, was missed. For the 5 with this case's charges, the mean error was +0.32, with a standard deviation of 0.23. Too few have this ion or this ligand to give an error for those.", "standard potential against the hydrogen electrode, in V": {"ωB97M-V": 1.19, "PBE0-D3(BJ)": 0.87, "r²SCAN-D4": 0.52, "LC-ωPBE-D3(BJ)": 1.07}, "agreement": "The 4 methods agree in sign, and span 0.67, or 56% of ωB97M-V's value. They share the structures and the model of the water, whose errors aren't in that spread.", "in_another_continuum": {"ωB97M-V in C-PCM": 1.26}}], "free_energy's_parts_kJ_per_mol, with H₂ as the reductant": {"ωB97M-V energy in a vacuum": 1239.0, "ωB97M-V SMD solvation": -220.6, "the protons' cited hydration": -1112.5, "B3LYP-D4 nuclear motion, with spin and symmetry": -20.6, "total with no outer waters": -114.7, "ωB97M-V change to the model with outer waters": 6.7, "total with 12 outer waters": -108.0}, "species": [{"species": "[MoF₅(H₂O)]", "spin": "doublet", "spins_tried": ["doublet"], "ωB97M-V_⟨S²⟩": 0.753, "coordination_number": 6, "shape": "octahedral", "opposite_each_other": ["F and F", "F and F", "F and H₂O"], "bonds_to_the_centre": [{"donor": "F", "B3LYP-D4_lengths_Å": [1.846, 1.848, 1.873, 1.901, 1.901], "ωB97M-V_bond_orders": [0.8, 0.8, 0.75, 0.68, 0.68]}, {"donor": "H₂O", "B3LYP-D4_lengths_Å": [2.095], "ωB97M-V_bond_orders": [0.39]}], "ωB97M-V_charges_e": {"Mo": 2.16, "F, on average": -0.48, "H₂O": 0.26}, "ωB97M-V_spin_on_the_centre": 0.86, "most_positive_proton": {"on": "O", "ωB97M-V_charge_e": 0.466, "B3LYP-D4_bond_length_Å": 0.975}, "ωB97M-V_levels_eV": {"highest filled": -10.287, "lowest empty": -2.195}, "ωB97M-V_dipole_D": 8.94, "ωB97M-V_SMD_solvation_energy_kJ_per_mol": -82.9, "B3LYP-D4_zero_point_energy_kJ_per_mol": 92.1, "symmetry_number": 4, "searched": {"relaxations by the learned potential": 176, "constitutions ranked by DFT": 4, "forms that DFT began to relax": 9}, "other_forms": [{"form": "[MoF₅(H₂O)₂]", "spin": "doublet", "shape": "capped trigonal prismatic", "donors": {"F": 5, "H₂O": 2}, "free_energy_above_it_with_no_outer_waters_kJ_per_mol": {"ωB97M-V": 25.5, "PBE0-D3(BJ)": 31.8, "r²SCAN-D4": 20.5, "LC-ωPBE-D3(BJ)": 37.1}}], "B3LYP-D4_harmonic_wavenumbers_cm⁻¹": "95 111 122 136 182 182 220 236 237 249 273 449 572 595 619 646 675 742 1598 3687 3766", "B3LYP-D4_atoms_Å": "Mo 0.000 0.000 0.000; F -1.240 -1.328 -0.558; F -1.346 0.881 0.959; F -0.338 0.981 -1.529; F 0.509 -1.087 1.403; F 1.278 1.290 0.564; O 1.494 -0.954 -1.116; H 2.356 -0.542 -1.309; H 1.306 -1.625 -1.799", "its_clusters_with_outer_waters": [{"hydrogen_bonds_given_to_the_outer_waters": 2, "hydrogen_bonds_taken_from_them": 1, "ωB97M-V_charge_on_them_e": 0.32, "B3LYP-D4_bonds_to_the_centre_Å": {"F": [1.859, 1.86, 1.904, 1.917, 1.923], "H₂O": [1.97]}, "ωB97M-V_chemical_potential_less_that_with_no_outer_waters_kJ_per_mol": -12.9}], "the_first_cluster's_B3LYP-D4_atoms_Å": "Mo 0.000 0.000 0.000; F -0.809 1.642 -0.334; F -0.581 0.177 1.818; F 1.637 0.915 0.424; F -1.608 -0.922 -0.434; F 0.820 -1.610 0.438; O 0.552 -0.126 -1.887; H 1.355 0.445 -2.331; H -0.135 -0.359 -2.630; O -1.255 3.046 -3.704; H -1.851 2.435 -3.215; H -0.628 2.456 -4.177; O 4.084 -0.476 -4.014; H 3.344 -0.861 -4.546; H 4.374 -1.191 -3.426; O 0.569 1.336 -5.060; H 0.831 1.830 -5.852; H 1.285 1.464 -4.391; O -4.561 1.086 -4.935; H -4.095 1.857 -5.335; H -4.108 0.289 -5.294; O 2.298 1.230 -2.975; H 3.092 0.687 -3.227; H 2.548 1.966 -2.348; O 2.543 3.144 -1.152; H 2.288 2.561 -0.416; H 1.716 3.638 -1.384; O 1.855 -1.233 -5.475; H 1.322 -1.901 -5.016; H 1.331 -0.408 -5.401; O -1.146 -0.452 -3.746; H -1.864 0.103 -3.341; H -0.694 0.144 -4.380; O -3.040 1.172 -2.711; H -3.472 0.989 -1.863; H -3.742 1.143 -3.415; O 0.241 4.450 -1.862; H 0.401 5.323 -2.251; H -0.293 3.961 -2.537; O -3.170 -1.253 -5.631; H -2.790 -1.289 -6.522; H -2.402 -1.124 -5.036; O -3.158 3.359 -5.740; H -2.704 3.310 -6.594; H -2.439 3.326 -5.066"}, {"species": "[MoF₅(H₂O)]⁻", "spin": "triplet", "spins_tried": ["triplet", "singlet"], "ωB97M-V_⟨S²⟩": 2.006, "coordination_number": 6, "shape": "octahedral", "opposite_each_other": ["F and F", "F and F", "F and H₂O"], "bonds_to_the_centre": [{"donor": "F", "B3LYP-D4_lengths_Å": [1.94, 1.941, 1.942, 1.942, 1.978], "ωB97M-V_bond_orders": [0.6, 0.6, 0.6, 0.6, 0.54]}, {"donor": "H₂O", "B3LYP-D4_lengths_Å": [2.196], "ωB97M-V_bond_orders": [0.29]}], "ωB97M-V_charges_e": {"Mo": 1.9, "F, on average": -0.62, "H₂O": 0.18}, "ωB97M-V_spin_on_the_centre": 1.78, "most_positive_proton": {"on": "O", "ωB97M-V_charge_e": 0.444, "B3LYP-D4_bond_length_Å": 0.973}, "ωB97M-V_levels_eV": {"highest filled": -8.499, "lowest empty": -0.298}, "ωB97M-V_dipole_D": 9.89, "ωB97M-V_SMD_solvation_energy_kJ_per_mol": -303.6, "B3LYP-D4_zero_point_energy_kJ_per_mol": 89.7, "symmetry_number": 4, "searched": {"relaxations by the learned potential": 704, "constitutions ranked by DFT": 17, "forms that DFT began to relax": 28}, "B3LYP-D4_harmonic_wavenumbers_cm⁻¹": "51 124 134 144 159 172 197 200 236 244 366 470 502 510 531 532 592 700 1601 3727 3797", "B3LYP-D4_atoms_Å": "Mo 0.000 0.000 0.000; F -1.140 0.743 1.385; F 1.576 0.918 0.766; F 0.319 -1.563 1.104; F -0.393 1.526 -1.134; F 1.093 -0.765 -1.410; O -1.763 -1.020 -0.823; H -1.719 -1.991 -0.867; H -2.062 -0.728 -1.702", "its_clusters_with_outer_waters": [{"hydrogen_bonds_given_to_the_outer_waters": 2, "hydrogen_bonds_taken_from_them": 5, "ωB97M-V_charge_on_them_e": -0.02, "B3LYP-D4_bonds_to_the_centre_Å": {"F": [1.924, 1.944, 1.952, 1.958, 2.006], "H₂O": [2.121]}, "ωB97M-V_chemical_potential_less_that_with_no_outer_waters_kJ_per_mol": -13.3}], "the_first_cluster's_B3LYP-D4_atoms_Å": "Mo 0.000 0.000 0.000; F -0.644 1.529 1.013; F 1.748 0.934 -0.311; F 0.694 -0.785 1.654; F -0.717 0.755 -1.618; F 0.672 -1.545 -0.985; O -1.848 -0.972 0.372; H -1.817 -1.964 0.567; H -2.592 -0.864 -0.315; O -4.560 -3.168 0.210; H -5.043 -3.930 -0.143; H -3.621 -3.461 0.295; O -0.668 -1.401 3.930; H -0.167 -1.139 4.717; H -0.095 -1.192 3.161; O -4.603 -2.576 2.999; H -4.127 -1.713 2.978; H -4.710 -2.810 2.053; O -3.867 2.217 3.387; H -4.828 2.167 3.502; H -3.573 1.279 3.260; O -3.857 -0.886 -1.256; H -4.309 -1.647 -0.830; H -4.365 -0.074 -1.004; O -5.024 1.481 -0.589; H -5.765 1.403 0.030; H -4.319 1.967 -0.085; O -2.102 -3.774 3.500; H -3.022 -3.429 3.432; H -1.566 -2.989 3.747; O -1.906 -3.552 0.791; H -1.870 -3.730 1.766; H -1.087 -3.925 0.383; O -2.989 -0.307 2.883; H -2.217 -0.607 3.415; H -2.669 -0.404 1.960; O 0.393 -4.222 -0.524; H 1.122 -4.518 0.042; H 0.590 -3.281 -0.719; O -3.100 2.827 0.802; H -2.235 2.373 0.789; H -3.411 2.710 1.731; O 2.233 3.450 0.541; H 3.126 3.664 0.233; H 2.074 2.533 0.224"}], "run_times": ["a search by a learned potential (OrbMol-v2, with a cheap continuum), with single points and forces by B3LYP-D4 in C-PCM water in PySCF, 3 runs (12 atoms): 92 to 136 s each on 8 vCPUs (AMD EPYC, Intel Xeon).", "relaxation of the likeliest forms by B3LYP-D4 in C-PCM water, in PySCF, 4 runs (9 to 12 atoms): 196 to 460 s each on 8 vCPUs (AMD EPYC, Intel Xeon).", "a search by a learned potential (OrbMol-v2, with a cheap continuum), with single points by B3LYP-D4 in C-PCM water in PySCF (3 atoms): 18 s on 8 vCPUs (AMD EPYC).", "relaxation of the likeliest forms by B3LYP-D4 in C-PCM water, in PySCF, 2 runs (3 to 9 atoms): 17 to 384 s each on 4 vCPUs (AMD EPYC).", "vibrations by B3LYP-D4 in C-PCM water, in PySCF, 4 runs (2 to 9 atoms): 5 to 273 s each on 4 vCPUs (AMD EPYC, Intel Xeon).", "def2-TZVPD single points in PySCF, in four functionals in SMD water, and in ωB97M-V also in C-PCM and a vacuum, 11 runs (2 to 12 atoms): 5 to 379 s each on 4 vCPUs (AMD EPYC, Intel Xeon).", "vibrations by B3LYP-D4 in C-PCM water, in PySCF (12 atoms): 217 s on 16 vCPUs (AMD EPYC).", "a search of outer waters by a learned potential (OrbMol-v2, with a cheap continuum), 2 runs (45 atoms): 788 to 843 s each on 32 vCPUs (AMD EPYC).", "relaxation with outer waters by B3LYP-D4 in C-PCM water, in PySCF, 4 runs (45 atoms): 839 to 3,692 s each on 16 vCPUs (AMD EPYC).", "a search of outer waters by a learned potential (OrbMol-v2, with a cheap continuum), with a closed-shell stand-in for the centre, 2 runs (45 atoms): 844 to 942 s each on 32 vCPUs (AMD EPYC).", "vibrations with outer waters by B3LYP-D4 in C-PCM water, in PySCF, 4 runs (45 atoms): 1,565 to 2,992 s each on 32 vCPUs (AMD EPYC, Intel Xeon).", "def2-TZVPD single points in PySCF, in three functionals in SMD water, 2 runs (45 atoms): 1,065 to 1,217 s each on 16 vCPUs (AMD EPYC, Intel Xeon).", "a search by a learned potential (OrbMol-v2, with a cheap continuum and a closed-shell stand-in for the centre), with single points and forces by B3LYP-D4 in C-PCM water in PySCF, 2 runs (9 atoms): 110 to 133 s each on 8 vCPUs (AMD EPYC).", "relaxation by B3LYP-D4 in C-PCM water, in PySCF (2 atoms): 17 s on 4 vCPUs (AMD EPYC)."]}